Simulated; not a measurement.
{"step": "CNH2* → CNH* + H*", "face": "NbSi₂(10-12)", "about": "Part of a network of reactions for the thermal atomic layer deposition of NbSi2 on itself. The slab was cut from the crystal at rev-vdW-DF2's lattice (a = 4.810, c = 6.607 Å), and is 7.6 Å thick, with its lowest 52% of atoms held and Si outermost. In rev-vdW-DF2 it had the lowest surface energy, by only 1 to 3%, of 24 endings of 6 low-index faces that aren't polar, each in its smallest cell, at chemical potentials midway between those of the film's equilibria with its two neighbouring solids. In rev-vdW-DF2's tests of this slab with Cl, CO and an adatom, a finer k-mesh than the energies' moved an energy of adsorption by up to 0.006 eV (0.5%), a wider cell (where the site was the same) by 0.01 eV (1.0%), and more held layers by 0.03 eV (2.5%), where the percentages are of those energies' mean size.", "method": "Plane-wave PAW DFT in our DFT code. rev-vdW-DF2 made the structures and vibrations, from starts that learned potentials proposed, and r²SCAN+rVV10, optB88-vdW and RPBE are single points on those structures. optB88-vdW is close kin to rev-vdW-DF2, so their agreement shows little, and RPBE has no dispersion, so it binds large fragments too weakly. A star marks what is adsorbed. Each fragment is alone in its cell on a clean face, where a film that grows is crowded and rough. Energies are electronic, with no zero-point energy unless they say so. The slab is Nb27Si60, with its lowest 45 atoms held, in a cell of 1.53 nm² by 22.5 Å, with a dipole correction. Its k-mesh is 2×2 shifted for structures and 3×3 shifted for energies, which are extrapolated from a Gaussian smearing of 0.2 eV. Each energy had a search for lower electronic states. rev-vdW-DF2's also tested for a magnet, and the other methods have spin only where it found one. Wavenumbers are with the slab held still, so by the reduced mass the stretch of a bond to one of its atoms is too low, by up to about half where that atom is much the lighter. Reactants and products are each at their lowest found, and apart, from runs that aren't among those timed here. Atoms count as bonded within 1.22 times the sum of their covalent radii plus 0.1 Å, and hollows of different stacking aren't told apart.", "search": "The learned potential PET-MAD began 18 scans and 40 guesses with the bonds half made, and refined the lowest, which it also tried at 24 other places. Another learned potential climbed from 32 copies of the lowest tops. DFT tried 1 of the lowest paths, and a lower one may exist. Moves between sites and conformers are taken to be faster than the step. One calculator jumped between all these structures, which is the likely cause of any warning on its trajectory's energy.", "known_errors": ["Against 15 barriers of small molecules on Ru, Rh, Ir and NiAl, derived from measurements (three are those of functionals that match molecular beams, one of them RPBE), the mean absolute error was 0.41 eV (46% of the mean size) in rev-vdW-DF2, 0.50 (55%) in r²SCAN+rVV10, 0.35 (39%) in optB88-vdW and 0.16 (18%) in RPBE. On average rev-vdW-DF2 put the 7 from the gas 0.56 eV (77%) too low, the 5 splittings on the surface 0.29 eV (31%) too low and the 3 recombinations 0.28 eV (22%) too high. In rev-vdW-DF2, 29 differences between them of over 0.2 eV (0.87 on average) were 58% off, and 86% had the right sign. So rev-vdW-DF2 missed our pass mark (0.2 eV and 25%, with differences under 50% off and 85% right in sign). RPBE met it. Trends between faces are barely tested. No measured case had a halogen, a precursor or a large ligand, or was on Mo or a silicide.", "A random 162 steps were searched again on PET-MAD alone, about three times as hard and from another seed. In rev-vdW-DF2 its top was over 0.1 eV lower (about 14% of a typical barrier) in 24, and that much higher in 11. Only 10 of the lower ones were converged saddles that lead to the products, and those were at most 0.5 eV lower.", "As a test of the program alone, VASP made r²SCAN+rVV10 single points on the same structures for 1099 steps of smaller fragments without spin. Its barriers differed from our DFT code's by a mean 0.004 eV (0.6% of their mean size), and by at most 0.03."], "outcome": "The top is a saddle that was converged on DFT's forces, with a negative curvature along its mode. DFT relaxations from its two sides gave the structures before and after it. Those could stop at 0.05 eV/Å, so either may be a shelf and no true minimum.", "top_above_the_reactants_eV": {"rev-vdW-DF2": 1.02, "r²SCAN+rVV10": 1.08, "optB88-vdW": 1.02, "RPBE": 1.02, "range": "0.06 eV, 6% of their mean size (0.06 eV without RPBE)"}, "reaction_energy_eV": {"rev-vdW-DF2": -0.47, "r²SCAN+rVV10": -0.54, "optB88-vdW": -0.46, "RPBE": -0.39, "range": "0.15 eV, 32% of their mean size (0.08 eV without RPBE)", "signs": "agree"}, "rates": {"about": "By transition-state theory, at kT/h over the highest in free energy of the top and the two sides, with no tunnelling, diffusion or count of equivalent paths. Where two fragments meet, a constant is per site, and is to be multiplied by both coverages. The adsorbate's atoms vibrate harmonically on a rigid slab, with imaginary modes and those under 50 cm⁻¹ raised to that, which understates the entropy of what is loosely bound.", "°C": [200, 300, 400], "forward": {"rev-vdW-DF2_zero_point_change_to_the_top_eV": -0.23, "rev-vdW-DF2_prefactor_over_the_top_at_300_°C_per_s": "1.0e+13", "log10_rate_constant_per_s": {"rev-vdW-DF2": [4.6, 6.1, 7.2], "r²SCAN+rVV10": [3.9, 5.6, 6.8], "optB88-vdW": [4.5, 6.1, 7.2], "RPBE": [4.5, 6.1, 7.2], "range": [0.7, 0.5, 0.4], "range_without_RPBE": [0.7, 0.5, 0.4]}}, "backward": {"rev-vdW-DF2_zero_point_change_to_the_top_eV": -0.11, "rev-vdW-DF2_prefactor_over_the_top_at_300_°C_per_s": "2.9e+13", "log10_rate_constant_per_s": {"rev-vdW-DF2": [-1.3, 1.4, 3.3], "r²SCAN+rVV10": [-2.7, 0.3, 2.3], "optB88-vdW": [-1.3, 1.4, 3.3], "RPBE": [-0.5, 2.0, 3.8], "range": [2.2, 1.7, 1.5], "range_without_RPBE": [1.4, 1.1, 1.0]}}}, "in_rev-vdW-DF2": {"apart": {"CNH2*": "C to 2 Nb and 1 Si; N to 1 Nb", "CNH*": "C to 1 Nb and 2 Si; N to 1 Nb and 1 Si", "H*": "H to 1 Nb and 1 Si"}, "along_the_path": {"before": {"eV_against_the_top_on_the_structures_mesh": -1.01, "parting_N2–H4_Å": 1.02, "bonded": "C to 2 Nb and 1 Si; N to 1 Nb"}, "top": {"eV_against_the_top_on_the_structures_mesh": 0.0, "parting_N2–H4_Å": 1.47, "bonded": "C to 2 Nb and 1 Si; N to 1 Nb; H to 1 Nb and 1 Si"}, "after": {"eV_against_the_top_on_the_structures_mesh": -0.83, "parting_N2–H4_Å": 2.84, "bonded": "C to 2 Nb and 1 Si; N to 1 Nb; H to 1 Si"}}, "at_the_top": {"bonds_to_the_slab_Å": {"C1–Si(s)": [1.9], "C1–Nb(s)": [2.17, 2.37], "N2–Nb(s)": [2.35], "H4–Si(s)": [1.82], "H4–Nb(s)": [2.14]}, "own_bonds_Å": {"C1–N2": 1.33, "N2–H3": 1.03}, "bader_charge_e": -1.37, "bader_charges_e": {"C1": -0.58, "N2": -1.14, "H3": 0.38, "H4": -0.02}, "work_function_eV": {"clean": 4.98, "with_it": 4.76}, "d_band_centre_of_the_bonded_atoms_when_clean_eV": 0.6, "largest_move_of_a_slab_atom_Å": 0.93, "wavenumbers_cm-1": "1376i 182 323 336 386 480 600 816 1064 1133 1313 3304", "structure_Å": "C1 0.00 0.00 0.14; N2 1.03 0.06 0.98; H3 1.21 -0.70 1.65; H4 2.01 1.10 0.62; Nb(s) -1.01 1.01 -1.50; Nb(s) 1.99 -0.09 -1.15; Si(s) -1.27 -1.39 -0.12; Si(s) 2.84 2.38 -0.36"}}, "doubts": ["Some of these results are doubtful; see the notes after them."], "notes_on_the_results": {"doubts": ["CNH2* moves an atom of the slab by 0.78 Å, so it doesn't simply lie on the face as that was cut.", "The top moves an atom of the slab by 0.93 Å, so it doesn't simply lie on the face as that was cut."]}, "run_times": ["a search for a fragment's poses with the learned potential PET-MAD (91 atoms): 154 s on 16 vCPUs (AMD EPYC).", "a search for a step's saddles with the learned potential PET-MAD (91 atoms): 521 s on 16 vCPUs (AMD EPYC).", "rev-vdW-DF2 search for a saddle and its ends in our DFT code, with the learned potential PET-MAD choosing the steps (91 atoms): 342 s on 16 vCPUs (AMD EPYC).", "rev-vdW-DF2 relaxation of a slab in our DFT code (87 atoms): 33 s on 16 vCPUs (AMD EPYC).", "rev-vdW-DF2 single point on a slab in our DFT code, with a search for lower electronic states, 3 runs (87 to 91 atoms): 16 to 177 s each on 16 vCPUs (AMD EPYC).", "r²SCAN+rVV10 single point on a slab in our DFT code, with a search for lower electronic states, 2 runs (87 to 91 atoms): 87 to 126 s each on 16 vCPUs (AMD EPYC).", "optB88-vdW single point on a slab in our DFT code, with a search for lower electronic states, 2 runs (87 to 91 atoms): 36 to 43 s each on 16 vCPUs (AMD EPYC).", "RPBE single point on a slab in our DFT code, with a search for lower electronic states, 2 runs (87 to 91 atoms): 30 to 31 s each on 16 vCPUs (AMD EPYC).", "searches for saddles and their ends with a learned potential, and not DFT (91 atoms): 17 s on one shared H100.", "rev-vdW-DF2 force constants of an adsorbate by finite differences in our DFT code (91 atoms): 240 s on 16 vCPUs (AMD EPYC)."]}